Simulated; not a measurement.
{"formula": "Sr2Sn(OH)8", "space_group": "P2_1/c", "property": "a calculation that gave no result", "of": {"calculation": "Bader's analysis"}, "method": {"name": "Bader's analysis, for the crystal as relaxed in r²SCAN", "program": "dft"}, "notes": ["The remaining notes are on the crystal's structure and ground state.", "The gap in r²SCAN is typically 20 to 30% too narrow, by our tests."], "caution": "The crystal's structure or ground state is in some doubt; see the notes after the results.", "structure": {"cell": {"a": 5.998, "b": 11.065, "c": 6.102, "beta": 112.88}, "sites": [["Sr", "4e", 0.2738, 0.1294, 0.6044], ["Sn", "2a", 0, 0, 0], ["O", "4e", 0.0159, 0.1723, 0.8702], ["O", "4e", 0.1175, 0.5605, 0.2442], ["O", "4e", 0.3524, 0.0268, 0.2402], ["O", "4e", 0.4435, 0.7267, 0.4706], ["H", "4e", 0.144, 0.6997, 0.7365], ["H", "4e", 0.2397, 0.6241, 0.3257], ["H", "4e", 0.3624, 0.7416, 0.0673], ["H", "4e", 0.4231, 0.0858, 0.1686]], "relaxed_in": "r²SCAN", "starting_structure": "a measured one from the Crystallography Open Database"}, "ground_state": {"method": "r²SCAN", "program": "dft", "energy_above_hull_meV_per_atom": 0, "magnetic_order": "none"}, "notes_on_the_results": {"notes": ["The DFT code has no result, since this run didn't finish.", "The remaining notes are on the crystal's structure and ground state.", "Learned potentials relaxed some other structures of this formula and put them higher, and DFT didn't calculate them, so one may still be lower."]}, "run_times": {"this_calculation": ["r²SCAN single point with Bader charges, stopped by an error, 3 runs (38 atoms, 126 k-points): 94 s to 2.6 min each on 16 vCPUs (AMD EPYC), summing to 5.9 min."]}}